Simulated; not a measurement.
{"formula": "KTe2I8", "space_group": "C2/m", "property": "Bader charges", "method": {"name": "r²SCAN+rVV10, with Bader's analysis of the density", "program": "our DFT code", "known_error": "In our tests on over 100 crystals, our DFT code's and VASP's mean charges of an element differed by 0.01 e in the median, and by about 0.3 e at most, in perchlorates, where our DFT code's match a calculation with all the electrons."}, "notes": ["Sites are numbered by element in the order of the structure's list, and are given only where an element's atoms differ by 0.05 e or more.", "A Bader charge is not an oxidation state: in a salt it's usually smaller, and in an alloy it also counts how the atoms share the space.", "Our own script averages the atoms' charges, and gives any maximum of the density on a bond between two like atoms of a non-metal or metalloid to those atoms.", "Electrons between the atoms, as in an electride, count as an atom's unless the density has a maximum there.", "The values leave out spin–orbit coupling."], "caution": "The crystal's structure or ground state is in some doubt; see the notes after the results.", "structure": {"cell": {"a": 16.796, "b": 6.126, "c": 9.354, "beta": 105.15}, "sites": [["K", "2a", 0, 0, 0], ["Te", "4i", 0.3812, 0, 0.3138], ["I", "4i", 0.1098, 0, 0.6859], ["I", "4i", 0.2159, 0, 0.3214], ["I", "4i", 0.3568, 0, 0.0017], ["I", "4i", 0.431, 0, 0.658]], "relaxed_in": "r²SCAN+rVV10", "starting_structure": "a calculated one from the Alexandria database"}, "values": {"mean_charges_e": {"K": 0.88, "Te": 0.75, "I": -0.3}, "charges_of_unlike_sites_e": {"I1": -0.29, "I2": -0.26, "I3": -0.31, "I4": -0.33}, "mean_basin_volumes_Å3": {"K": 26.4, "Te": 24.9, "I": 48.5}}, "ground_state": {"method": "r²SCAN+rVV10", "program": "our DFT code", "energy_above_hull_meV_per_atom": 37, "magnetic_order": "none"}, "notes_on_the_results": {"notes": ["The remaining notes are on the crystal's structure and ground state.", "The crystal's relaxation moved far from the starting structure.", "The crystal's strongest bonds, judged by their lengths, formed layers before its relaxation, and now form a three-dimensional network.", "In our runs, under 1% of the halogen-rich crystals that began from a measured structure were metals without moments. So the real crystal may distort, split its valences or take moments, and have a gap, though HSE06 seldom opened one in such a metal's own structure."]}, "run_times": {"this_property": ["Our DFT code, r²SCAN+rVV10 single point with Bader charges (11 atoms, 192 k-points): 35 s on 16 vCPUs (Intel Xeon)."]}}